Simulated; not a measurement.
{"formula": "Rb2PbO3", "space_group": "Cmc2_1", "property": "phonon spectrum", "method": {"name": "harmonic phonons by finite displacements in r²SCAN", "program": "The DFT code for the forces and phonopy 4.13 for the interpolation, with our own scripts for the force constants and sums", "known_error": "In our tests of r²SCAN on insulators without moments, the highest optical frequency at Γ, without any longitudinal shift, was typically 1.3% from the measured one (91 crystals) and the entropy at 298 K 1.2% (62), with nine in ten within about 6 and 4%, but one soft polar mode was 30% too low."}, "notes": ["The force constants are from frozen waves at 6 distinct wavevectors, on a superlattice that is at least 12 Å across.", "The LO–TO splitting is from Born charges and ε∞ found by perturbation theory with r²SCAN.", "The optical frequencies at Γ are without the shift of the longitudinal modes.", "The sums over the modes are given whether or not the crystal survives to each temperature, and leave out anharmonicity and thermal expansion.", "An instability between the calculated wavevectors could be missed, as could a weak one to a uniform strain.", "The Debye temperature is that of a Debye spectrum with the same mean frequency, and can lie far from the usual one, which rests on the sound waves.", "The dispersion's lines are in the reciprocal axes of the conventional cell, and run from Γ up to the wave that doubles the primitive cell. A point with * is interpolated, which is least sure for the lowest branches, and can make a real mode imaginary. At ζ = 0 the longitudinal modes have their shift for that direction.", "Wavevectors q are in the reciprocal axes of the conventional cell.", "The vibrations are calculated without spin–orbit coupling, which can shift them with such heavy atoms.", "The remaining notes are on the crystal's structure and ground state.", "The gap in r²SCAN is typically 20 to 30% too narrow, by our tests."], "values": {"has_imaginary_modes": false, "highest_frequency_cm-1": 615, "optical_frequencies_at_gamma_cm-1": [64, 65, 67, 71, 76, 82, 87, 88, 94, 98, 104, 108, 110, 114, 119, 125, 136, 161, 196, 204, 210, 219, 260, 296, 361, 367, 415, 454, 466, 489, 501, 576, 595], "highest_longitudinal_frequency_at_gamma_cm-1": 615, "frequencies_at_zone_boundary_cm-1": {"q = (1, 0, 0)": [30, 40, 40, 51, 53, 70, 72, 74, 78, 80, 82, 85, 98, 102, 103, 113, 113, 123, 133, 150, 161, 204, 207, 207, 212, 271, 296, 361, 368, 456, 461, 465, 497, 502, 578, 599], "q = (0, 0, 1/2)": [37, 37, 50, 50, 57, 57, 66, 66, 95, 95, 97, 97, 101, 101, 109, 109, 138, 138, 150, 150, 178, 178, 191, 191, 252, 252, 382, 382, 410, 410, 478, 478, 496, 496, 586, 586], "q = (1/2, 1/2, 0)": [37, 38, 47, 55, 61, 63, 70, 76, 78, 86, 87, 93, 93, 99, 106, 112, 119, 120, 139, 141, 145, 181, 200, 214, 247, 277, 296, 362, 368, 435, 455, 466, 491, 512, 596, 601], "q = (1/2, 1/2, 1/2)": [40, 40, 53, 53, 63, 63, 67, 67, 80, 80, 88, 88, 102, 102, 112, 112, 138, 138, 140, 140, 166, 166, 204, 204, 256, 256, 385, 385, 419, 419, 471, 471, 483, 483, 591, 591], "q = (1, 0, 1/2)": [52, 52, 54, 54, 61, 61, 66, 66, 69, 69, 88, 88, 98, 98, 111, 111, 141, 141, 152, 152, 172, 172, 191, 191, 254, 254, 386, 386, 429, 429, 463, 463, 483, 483, 588, 588]}, "dispersion_cm-1": {"(ζ, 0, 0)": {"ζ = 0": [0, 0, 0, 65, 65, 67, 71, 76, 82, 87, 89, 94, 98, 108, 110, 112, 114, 125, 129, 136, 161, 204, 210, 219, 222, 260, 296, 361, 367, 454, 466, 481, 489, 501, 576, 595], "ζ = 1/2*": [19, 23, 46, 60, 61, 70, 72, 76, 81, 81, 82, 85, 95, 101, 103, 113, 114, 128, 131, 144, 161, 206, 209, 211, 217, 266, 296, 361, 368, 455, 465, 467, 498, 499, 577, 597], "ζ = 1": [30, 40, 40, 51, 53, 70, 72, 74, 78, 80, 82, 85, 98, 102, 103, 113, 113, 123, 133, 150, 161, 204, 207, 207, 212, 271, 296, 361, 368, 456, 461, 465, 497, 502, 578, 599]}, "(0, ζ, 0)": {"ζ = 0": [0, 0, 0, 64, 65, 67, 71, 76, 82, 89, 92, 95, 98, 104, 108, 114, 119, 121, 125, 136, 164, 196, 204, 215, 219, 296, 296, 361, 367, 415, 454, 467, 489, 518, 595, 615], "ζ = 1/2*": [25, 39, 46, 54, 56, 61, 69, 73, 82, 85, 92, 92, 97, 103, 103, 113, 121, 121, 139, 142, 144, 181, 200, 215, 239, 285, 296, 361, 368, 433, 456, 466, 491, 512, 591, 608], "ζ = 1": [30, 40, 40, 51, 53, 70, 72, 74, 78, 80, 82, 85, 98, 102, 103, 113, 113, 123, 133, 150, 161, 204, 207, 207, 212, 271, 296, 361, 368, 456, 461, 465, 497, 502, 578, 599]}, "(0, 0, ζ)": {"ζ = 0": [0, 0, 0, 64, 65, 70, 71, 78, 82, 87, 89, 94, 98, 104, 108, 110, 119, 123, 125, 136, 161, 196, 210, 219, 243, 260, 296, 361, 415, 454, 466, 483, 491, 501, 576, 596], "ζ = 1/4*": [15, 27, 47, 55, 58, 66, 72, 76, 79, 92, 94, 95, 98, 104, 110, 110, 120, 136, 140, 147, 156, 190, 202, 210, 246, 257, 334, 369, 410, 444, 470, 484, 491, 500, 579, 593], "ζ = 1/2": [37, 37, 50, 50, 57, 57, 66, 66, 95, 95, 97, 97, 101, 101, 109, 109, 138, 138, 150, 150, 178, 178, 191, 191, 252, 252, 382, 382, 410, 410, 478, 478, 496, 496, 586, 586]}}, "density_of_states": {"bin_width_cm-1": 40, "percent_of_modes": [4, 21, 21, 12, 6, 5, 4, 1, 1, 4, 4, 6, 6, 0, 5, 0]}, "mean_frequency_cm-1": 212, "mean_frequency_by_element_cm-1": {"Rb": 83, "Pb": 126, "O": 327}, "debye_temperature_of_the_mean_frequency_K": 407, "widest_gap_cm-1": 58, "branch_groups": [{"branches": 34, "range_cm-1": [0, 518], "kinetic_energy_percent": {"O": 47, "Rb": 35, "Pb": 17}}, {"branches": 2, "range_cm-1": [576, 615], "kinetic_energy_percent": {"O": 95}}], "zero_point_energy_meV_per_atom": 39.5, "vibrational_free_energy_meV_per_atom": {"50 K": 38, "100 K": 33, "200 K": 12, "298 K": -18, "600 K": -153, "1000 K": -391}, "vibrational_entropy_J_per_K_mol_atoms": {"50 K": 5.7, "100 K": 13.9, "200 K": 25.8, "298 K": 34.2, "600 K": 50.5, "1000 K": 62.9}, "isochoric_heat_capacity_J_per_K_mol_atoms": {"50 K": 8.9, "100 K": 14.6, "200 K": 19.8, "298 K": 22.1, "600 K": 24.1, "1000 K": 24.6}, "isochoric_specific_heat_at_298_K_J_per_g_K": 0.311, "mean_on_site_force_constant_N_per_m": {"Rb": 40, "Pb": 341, "O": 126}, "rms_displacement_along_one_axis_at_298_K_Å": {"Rb": 0.141, "Pb": 0.099, "O": 0.141}, "rms_displacement_along_one_axis_at_0_K_Å": {"Rb": 0.052, "Pb": 0.033, "O": 0.07}, "rms_displacement_by_axis_at_298_K_Å": {"Rb": {"a": 0.136, "b": 0.136, "c": 0.152}, "Pb": {"a": 0.112, "b": 0.103, "c": 0.081}, "O": {"a": 0.143, "b": 0.149, "c": 0.131}}}, "structure": {"cell": {"a": 10.932, "b": 7.411, "c": 6.048}, "sites": [["Rb", "8b", 0.1621, 0.1428, 0], ["Pb", "4a", 0, 0.4068, 0.4739], ["O", "4a", 0, 0.139, 0.4011], ["O", "8b", 0.1295, 0.5216, 0.2341]], "relaxed_in": "r²SCAN", "starting_structure": "a measured one from the Crystallography Open Database"}, "ground_state": {"method": "r²SCAN", "program": "dft", "energy_above_hull_meV_per_atom": 0, "magnetic_order": "none"}, "notes_on_the_results": {"notes": ["The zone's boundary is listed only where a wave doubles the cell. The softest mode there has 75% of its kinetic energy on Rb and 18% on O. O moves furthest."]}, "run_times": {"this_property": ["r²SCAN single point (12 atoms, 128 k-points): 26 s on 4 vCPUs (AMD EPYC).", "r²SCAN single point, 89 runs: from 9 s (12 atoms, 128 k-points) to 21 s (24 atoms, 64 k-points) on 16 vCPUs (AMD EPYC), summing to 24 min.", "r²SCAN DFPT permittivity and Born charges with their ground state (12 atoms, 72 k-points, further k-points of its own for the field's response): 43 s on 4 vCPUs (Intel Xeon 6975P-C).", "phonopy, phonon spectrum and thermal properties from given force constants (12 atoms): 3 s on 4 vCPUs (AMD EPYC).", "phonopy, phonon density of states from given force constants (12 atoms): 2 s on 4 vCPUs (AMD EPYC).", "phonopy, phonon dispersion from given force constants (12 atoms): 2 s on 4 vCPUs (AMD EPYC).", "Together these used 6.5 vCPU-hours."]}}